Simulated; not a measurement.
{"title": "Electromigration: the electrons' wind on dissolved Ta as it jumps into a vacancy of Rh", "method": "Plane-wave PAW DFT, at 570 eV with a Fermi–Dirac smearing of 0.1 eV and no spin–orbit coupling, in a cell of 64 sites at the cold lattice. r²SCAN relaxed this named jump's ends, from shaken starts, and its path, by a nudged elastic band of five images, and searched its start and top for lower electronic states. Other routes through the crystal weren't searched here. On a spline through that band, and with no further relaxation, 9 images (half of them by symmetry) gave self-consistent Hamiltonians on 5×5×5 k-points, which the program projected on s, p and d orbitals on 2×2×2. The highest energy is that of a parabola through the top three. The wind is from our own script, and not from that program. It sets each Hamiltonian into the infinite crystal, solves for the scattered waves at the Fermi level (broadened by 0.06 eV) to all orders, fills them as a current would with one relaxation time for all, and sums their work on the atom and its yielding neighbours. Between images it interpolates the Hamiltonians by a cubic, and takes more points of that wherever the force peaks. PBEsol, RPBE and LAK take the same path, scaled to each one's own volume of the crystal, and start from the same spin state. This is a jump in the bulk, whereas atoms in a thin line mostly move along its boundaries and faces. LAK's energies aren't given.", "our tests": "From cells of 64 sites to ones of 108 or 125, r²SCAN's K changed by 1 to 11% for the own atoms of Al, Cu and Mo, by 9 µΩ·cm (over half of a value near zero) for Rh's, and by 40% for Ni in NiAl. From about 100 sites to twice as many, it changed by 7% for that jump and by 4% for one of Al in CuAl2. Twice as many images changed it by 2% or less for Mn in Cu and Nb in Al3Nb, by 3 and 12 µΩ·cm (17% and nearly all, of values near zero) for Ir in IrAl and Rh in RhSi, and by 6 to 48% for Co in Cu, Rh, Ir, W and Co2Si, whose electronic state seems to switch on the way. A band of 11 images changed it by at most 5% in five crooked jumps, and twice the broadening raised Mo's by 11%. On unrelaxed jumps in PBEsol, a rough second route through the program's own linear response gave the force at the top within about 15% in Cu and Al and 35% in Mo. The single relaxation time is untested, and matters most where electrons and holes nearly cancel.", "lab check": "This method missed its lab check. Against 14 firmly measured effective charges times resistivities, nearly all in noble or simple metals, the main method had the wrong sign in 1 (sodium, whose cold cell distorted), and erred by a factor of 1.7 on average, with a wrong sign counted as tenfold. Against 14 less certain ones it had the wrong sign in 4, and the factor was 3.3. In transition metals its sign was wrong in 3 of 4. Most measurements include the direct force, and laboratories differ severalfold. We found none for Ru, Mo, Rh, Ir, W or a compound.", "host": {"formula": "Rh", "structure": "fcc", "space group": "Fm-3m (225)", "a, b and c in r²SCAN, Å": [3.802, 3.802, 3.802]}, "jump": {"sites": "from the Rh site to another", "length, Å": 2.69, "in units of a, b and c": [0.0, 0.5, 0.5]}, "result": {"about": "K is the current's work over the whole jump, divided by the jump's length, the charge e and the current density. It's negative where the atom is pushed along the electrons' flow, towards the anode, and K over the metal's resistivity is the wind's part of this jump's effective charge Z*. The field's direct force isn't in it. An element's measured Z* combines all the jumps that carry it through the crystal, and a solute's also has the flow of vacancies around it.", "the wind's coefficient K, in µΩ·cm, for a current along the jump": {"r²SCAN": 95, "PBEsol": 100, "RPBE": 100, "LAK": 88}, "K with the Fermi level 0.05 eV lower and higher, in r²SCAN": [97, 93], "direction": "As calculated, with the current along the jump, the wind pushes it against the electrons' flow in each method, and their range is 13% of their mean. K's real sign may be the opposite, since this method often had the wrong sign against the few, uncertain measurements in transition metals.", "the size of its mean force at 10 MA/cm², in r²SCAN, eV/µm": 0.095, "the highest energy over the start, with no current, eV": {"r²SCAN": 1.73, "PBEsol": 1.73, "RPBE": 1.59}, "rates": {"about": "The common logarithm of (kT/h) exp(−E/kT), per second, for this jump once the vacancy is there, with the highest energy as E. The prefactor is assumed, so it may be a power of ten or two off. In our tests, larger cells changed such barriers by up to 7%, or by up to about 2.5 powers of ten at 105 °C.", "105 °C": {"r²SCAN": -10.2, "PBEsol": -10.2, "RPBE": -8.3}, "400 °C": {"r²SCAN": 0.2, "PBEsol": 0.2, "RPBE": 1.2}}}, "along the path, in r²SCAN": {"the atom's progress along the jump at each image, Å": [0.06, 0.34, 0.66, 1.0, 1.34, 1.69, 2.03, 2.35, 2.62], "energy at each image, eV": [0.0, 0.23, 0.8, 1.43, 1.73, 1.43, 0.8, 0.23, 0.0], "K in each stretch between images, µΩ·cm": [169, 122, 57, 66, 66, 56, 122, 169], "its nearest atoms in r²SCAN, Å": {"at the start": ["4 Rh at 2.65", "2 Rh at 2.68", "4 Rh at 2.71", "1 Rh at 2.72"], "at the top": ["4 Rh at 2.47", "4 Rh at 2.91"]}, "the whole defect's resistivity, µΩ·cm per at.%": {"by our script, with Ziman's formula, along the jump": {"at the start": 4.54, "at the middle image": 5.24}, "at the start, as a mean over directions": {"by that formula": 5.07, "by the program's own solver, in r²SCAN": 5.09}}}, "series": ["The electrons' wind on dissolved Ta in conductors for wiring", "The electrons' wind on atoms that jump 2.69 Å into a vacancy of Rh"], "structures, in r²SCAN": {"crystal": {"primitive vectors, Å": [[0.0, 1.9011, 1.9011], [1.9011, 0.0, 1.9011], [1.9011, 1.9011, 0.0]], "atoms, Å": ["Rh 0 0 0"], "supercell, in primitive vectors": [[4, 0, 0], [0, 4, 0], [0, 0, 4]]}, "the jump's two sites, Å": [[0.0, 0.0, 0.0], [0.0, 1.9011, 1.9011]], "the atom and its nearest at the start, from its first site": ["Ta 0 0.045 0.045", "Rh 1.897 1.899 0.021", "Rh 1.896 0.021 1.898", "Rh -1.896 0.022 1.899", "Rh -1.896 1.899 0.021", "Rh 0 -1.882 1.906", "Rh 0 1.906 -1.882", "Rh -1.895 -1.892 0.004", "Rh -1.895 0.004 -1.891", "Rh 1.895 0.004 -1.892", "Rh 1.895 -1.892 0.004", "Rh 0 -1.881 -1.88", "Rh 0 0.018 3.78", "Rh 0 3.78 0.018", "Rh -3.799 0.002 0.002", "Rh 3.799 0.002 0.002", "Rh 0 -3.796 0", "Rh 0 0 -3.796"], "the atom and its nearest at the top, from its first site": ["Ta 0 0.95 0.951", "Rh 2.061 1.919 -0.018", "Rh 2.061 -0.019 1.918", "Rh -2.061 -0.018 1.919", "Rh -2.061 1.92 -0.017", "Rh -0.001 -1.819 1.845", "Rh 0 1.845 -1.819", "Rh 0 0.056 3.72", "Rh 0.001 3.72 0.056", "Rh -1.886 -1.858 -0.005", "Rh -1.886 -0.005 -1.857", "Rh 1.886 1.907 3.758", "Rh 1.886 3.759 1.906", "Rh -1.886 1.907 3.759", "Rh -1.887 3.76 1.907", "Rh 1.886 -0.006 -1.858", "Rh 1.887 -1.859 -0.005", "Rh 0 3.783 3.783", "Rh 0 -1.882 -1.882"]}, "run_times": ["r²SCAN relaxation of the perfect crystal (1 atoms): 4 s on 8 vCPUs (AMD EPYC).", "r²SCAN relaxations and nudged elastic band in the DFT code (63 atoms): 4,419 s on 16 vCPUs (AMD EPYC).", "r²SCAN single points along a jump, with their models in local orbitals, in the DFT code (63 atoms): 1,127 s on 16 vCPUs (Intel Xeon 6975P-C).", "PBEsol stresses of the perfect crystal, for its volume, in the DFT code (1 atoms): 6 s on 8 vCPUs (AMD EPYC).", "PBEsol single points along a jump, with their models in local orbitals, in the DFT code (63 atoms): 2,152 s on 16 vCPUs (Intel Xeon).", "RPBE stresses of the perfect crystal, for its volume, in the DFT code (1 atoms): 6 s on 8 vCPUs (AMD EPYC).", "RPBE single points along a jump, with their models in local orbitals, in the DFT code (63 atoms): 1,289 s on 16 vCPUs (Intel Xeon Platinum 8488C).", "LAK stresses of the perfect crystal, for its volume, in the DFT code (1 atoms): 7 s on 8 vCPUs (AMD EPYC).", "LAK single points along a jump, with their models in local orbitals, in the DFT code (63 atoms): 701 s on 16 vCPUs (AMD EPYC).", "r²SCAN residual resistivity in the DFT code (63 atoms): 189 s on 16 vCPUs (AMD EPYC)."]}